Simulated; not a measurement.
{"formula": "RbK3Pd2As2", "space_group": "Pm", "property": "relaxed structure and formation energy", "method": {"name": "r²SCAN+rVV10", "program": "dft", "known_error": "On compounds with a large volume per atom in our tests, it missed measured formation enthalpies by 0.06 eV per atom and volumes by 1.7% on average. Its competing phases and elements may have used any of our builds. Put on one zero, their energies agreed within 0.13 meV per atom in nine of ten, but about one magnetic run in fifty ended in another state."}, "notes": ["The hull is built from a list of measured and predicted phases of these elements, in the same method. Most of those were relaxed by a learned potential and then loosely by DFT, which in a few left the potential's cell as it was.", "In our tests the cohesive energies of 22 transition metals missed by 0.4 eV per atom on average, and a compound carries its elements' errors in proportion.", "The states at the Fermi level are averaged over about 0.1 eV.", "A label such as K1 counts that element's sites, in the structure's order.", "Our list of phases has no other structure of this formula, so none was compared.", "r²SCAN+rVV10 can give a metal moments that are too large, or that the real one lacks, and can choose the wrong order."], "caution": "Some of these results are doubtful; see the notes after them.", "values": {"formation_energy_eV_per_atom": -0.469, "energy_above_hull_meV_per_atom": 2, "cohesive_energy_eV_per_atom": 2.8, "band_gap_eV": 0.0, "states_at_fermi_level_per_eV_per_atom": 0.33, "unenhanced_sommerfeld_coefficient_mJ_per_K2_per_mol_of_atoms": 0.77, "density_g_per_cm3": 4.21, "volume_Å3_per_atom": 27.91, "magnetic_order": "ferromagnetic", "kind_of_order_is_decided_in_this_method": false, "net_moment_μB_per_formula_unit": 1.03, "dimensions_of_bonding": 3, "is_polar": true, "nearest_neighbours_Å": {"Pd–As": 2.43, "K–As": 3.33, "K–K": 3.39, "Rb–As": 3.4}, "neighbours": {"Rb": "4 As (1 at 3.40, 2 at 3.52 and 1 at 3.54 Å), 5 K (1 at 3.42, 2 at 3.63 and 2 at 3.71 Å) and 2 Pd at 3.52 Å [2 more Pd at 3.70 Å]", "K1": "4 As (1 at 3.34, 2 at 3.38 and 1 at 3.49 Å), 1 Rb at 3.42 Å, 2 Pd at 3.55 Å and 4 K (2 at 3.66 and 2 at 3.72 Å)", "K2": "5 K at 3.39 to 4.28 Å, 4 As (1 at 3.42, 2 at 3.49 and 1 at 3.57 Å), 4 Pd (2 at 3.51 and 2 at 3.64 Å) and 2 Rb at 3.63 Å", "K3": "4 As (1 at 3.33, 2 at 3.38 and 1 at 3.51 Å), 5 K (3 at 3.39 to 3.66 and 2 at 4.10 to 4.28 Å), 4 Pd (2 at 3.46 and 2 at 3.92 Å) and 2 Rb at 3.71 Å", "Pd": "2 As at 2.43 Å (177° apart), 2 Pd at 2.87 and 2.91 Å, 4 K at 3.46 to 3.64 Å and 1 Rb at 3.52 Å", "As1 and As2": "2 Pd at 2.43 Å (72 to 74° apart), 6 K at 3.33 to 3.57 Å and 2 Rb at 3.40 to 3.54 Å"}, "lowest_mixture_of_other_formulas": [{"formula": "K2PdAs", "space_group": "P2_1/m", "share_of_atoms": 0.5, "formation_energy_eV_per_atom": -0.479, "structure_is_from": "OQMD"}, {"formula": "RbKPdAs", "space_group": "P2_1/m", "share_of_atoms": 0.5, "formation_energy_eV_per_atom": -0.463, "structure_is_from": "OQMD"}], "energy_above_that_mixture_meV_per_atom": 2}, "structure": {"cell": {"a": 6.201, "b": 5.785, "c": 6.421, "beta": 104.23}, "sites": [["Rb", "1a", 0, 0, 0], ["K", "1a", 0.3505, 0, 0.6644], ["K", "1b", 0.0613, 0.5, 0.351], ["K", "1b", 0.7162, 0.5, 0.6858], ["Pd", "2c", 0.5303, 0.2516, 0.1829], ["As", "1a", 0.7791, 0, 0.4357], ["As", "1b", 0.2911, 0.5, 0.9177]], "relaxed_in": "r²SCAN+rVV10", "before_relaxation": {"source": "a calculated one from the Open Quantum Materials Database", "space_group": "Pm", "cell": {"a": 6.368, "b": 5.928, "c": 6.43, "beta": 105.08}, "sites": [["Rb", "1a", 0, 0, 0], ["K", "1a", 0.349, 0, 0.6593], ["K", "1b", 0.0505, 0.5, 0.3566], ["K", "1b", 0.7054, 0.5, 0.6961], ["Pd", "2c", 0.5184, 0.2535, 0.1925], ["As", "1a", 0.7768, 0, 0.4306], ["As", "1b", 0.2841, 0.5, 0.9218]]}}, "notes_on_the_results": {"notes": ["DFT reaches this structure both by itself and after a learned potential has taken the relaxation's first steps. No distortion of lower symmetry was looked for, except any that an order of spins or orbitals brings, so the crystal may be unstable against one.", "The formation energy is relative to bcc Rb, bcc K, fcc Pd (ferromagnetic in r²SCAN+rVV10, unlike the real metal; the moments lower that metal by about 10 meV per Pd atom) and grey As.", "The magnetic order is undecided, since a rougher run with opposed spins, which are slight within the atomic spheres, ended near or below parallel spins and wasn't followed up."]}, "run_times": {"relaxation_and_ground_state": ["The learned potential PET-MAD, first guess at the structure, which DFT may not use (8 atoms): 12 s on 4 vCPUs (AMD EPYC).", "r²SCAN+rVV10 single point, 3 runs (8 atoms): from 18 s (150 k-points, light settings) to 41 s (36 k-points, spin-polarised) on 4 vCPUs (Intel Xeon), summing to 92 s.", "r²SCAN+rVV10 single point, 26 runs: from 11 s (8 atoms, 150 k-points, spin-polarised, light settings) to 53 s (16 atoms, 200 k-points, spin-polarised) on 16 vCPUs, summing to 10 min.", "r²SCAN+rVV10 relaxation, 4 runs: from 27 s (8 atoms, 72 k-points, spin-polarised, 4 steps) to 49 s (8 atoms, 180 k-points, spin-polarised, 6 steps) on 16 vCPUs (Intel Xeon), summing to 2.4 min.", "r²SCAN+rVV10 single point with band energies (8 atoms, 400 k-points, bands at 309 k-points, spin-polarised): 1.8 min on 16 vCPUs (Intel Xeon).", "Together these used 3.9 vCPU-hours."]}}